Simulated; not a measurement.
{"step": "Rh(acac)(CO)2* + O* → Rh(acac)(CO)* + CO2*", "abbreviations": {"acac": "acetylacetonate, C5H7O2"}, "face": "Rh(211)", "about": "Part of a network of reactions for the thermal atomic layer deposition of Rh on itself. The slab was cut from the crystal at rev-vdW-DF2's lattice (a = 3.811 Å), and is 8.4 Å thick, with its lowest 50% of atoms held. It has (111) terraces three atoms wide, between (100) steps. In rev-vdW-DF2's tests of this slab with Cl, CO and an adatom, a finer k-mesh than the energies' moved an energy of adsorption by up to 0.02 eV (1.3%), a wider cell (where the site was the same) by 0.006 eV (0.4%), and more held layers by 0.03 eV (1.7%), where the percentages are of those energies' mean size. The clean slab has no moment in rev-vdW-DF2, but r²SCAN+rVV10 has a magnetic state that is 2 meV an atom lower, which isn't used.", "method": "Plane-wave PAW DFT in our DFT code. rev-vdW-DF2 made the structures and vibrations, from starts that learned potentials proposed, and r²SCAN+rVV10, optB88-vdW and RPBE are single points on those structures. optB88-vdW is close kin to rev-vdW-DF2, so their agreement shows little, and RPBE has no dispersion, so it binds large fragments too weakly. A star marks what is adsorbed. Each fragment is alone in its cell on a clean face, where a film that grows is crowded and rough. Energies are electronic, with no zero-point energy unless they say so. The slab is Rh120, with its lowest 60 atoms held, in a cell of 1.78 nm² by 27.5 Å, with a dipole correction. Its k-mesh is 2×2 shifted for structures and 2×2 shifted for energies, which are extrapolated from a Gaussian smearing of 0.2 eV. Each energy had a search for lower electronic states. rev-vdW-DF2's also tested for a magnet, and the other methods have spin only where it found one. Wavenumbers are with the slab held still, so by the reduced mass the stretch of a bond to one of its atoms is too low, by up to about half where that atom is much the lighter. Reactants and products are each at their lowest found, and apart, from runs that aren't among those timed here. For a metal complex that any cycle doses, a whole silane, H2, O2, O3 and N2O, that is only among the forms in which it lands from the gas. Atoms count as bonded within 1.22 times the sum of their covalent radii plus 0.1 Å, and hollows of different stacking aren't told apart.", "search": "The learned potential PET-MAD began 36 scans and 80 guesses with the bonds half made, and refined the lowest, which it also tried at 24 other places. Another learned potential climbed from 32 copies of the lowest tops. DFT tried 1 of the lowest paths, and a lower one may exist. Moves between sites and conformers are taken to be faster than the step. One calculator jumped between all these structures, which is the likely cause of any warning on its trajectory's energy.", "known_errors": ["Against 15 barriers of small molecules on Ru, Rh, Ir and NiAl, derived from measurements (three are those of functionals that match molecular beams, one of them RPBE), the mean absolute error was 0.41 eV (46% of the mean size) in rev-vdW-DF2, 0.50 (55%) in r²SCAN+rVV10, 0.35 (39%) in optB88-vdW and 0.16 (18%) in RPBE. On average rev-vdW-DF2 put the 7 from the gas 0.56 eV (77%) too low, the 5 splittings on the surface 0.29 eV (31%) too low and the 3 recombinations 0.28 eV (22%) too high. In rev-vdW-DF2, 29 differences between them of over 0.2 eV (0.87 on average) were 58% off, and 86% had the right sign. So rev-vdW-DF2 missed our pass mark (0.2 eV and 25%, with differences under 50% off and 85% right in sign). RPBE met it. Trends between faces are barely tested. No measured case had a halogen, a precursor or a large ligand, or was on Mo or a silicide.", "In all 26 whole reactions that were checked against tabulated enthalpies (of metal halides, carbonyls and RuO₄), all four methods put the way from the gaseous precursor to the film too far uphill, by a mean 1.6 to 1.9 eV a molecule (47% to 57% of the mean size). Their spread doesn't show this error, and how it's shared among the steps is unknown.", "A random 162 steps were searched again on PET-MAD alone, about three times as hard and from another seed. In rev-vdW-DF2 its top was over 0.1 eV lower (about 14% of a typical barrier) in 24, and that much higher in 11. Only 10 of the lower ones were converged saddles that lead to the products, and those were at most 0.5 eV lower.", "As a test of the program alone, VASP made r²SCAN+rVV10 single points on the same structures for 1099 steps of smaller fragments without spin. Its barriers differed from our DFT code's by a mean 0.004 eV (0.6% of their mean size), and by at most 0.03."], "outcome": "On the lowest proposed path DFT couldn't converge this step's saddle, so the barrier is only an estimate, which may be too high or too low. The top is no stationary point: DFT relaxed it with its reacting coordinates held where PET-MAD's path was highest, and with springs on any other bond within the adsorbate that was about to part. ", "reaction_energy_eV": {"rev-vdW-DF2": 0.36, "r²SCAN+rVV10": 0.21, "optB88-vdW": 0.45, "RPBE": 0.68, "range": "0.47 eV, 111% of their mean size (0.24 eV without RPBE)", "signs": "agree"}, "in_rev-vdW-DF2": {"apart": {"Rh(acac)(CO)2*": "Rh to 5 Rh; C to 1 Rh (×4); O to 1 Rh", "O*": "O to 2 Rh", "Rh(acac)(CO)*": "Rh to 5 Rh; C to 1 Rh (×3); O to 1 Rh", "CO2*": "O to 1 Rh; C to 3 Rh; O to 2 Rh"}, "at_the_top": {"bonds_to_the_slab_Å": {"Rh1–Rh(s)": [2.75, 2.78, 2.82, 2.82, 2.86], "C6–Rh(s)": [2.18], "C8–Rh(s)": [2.29, 2.32], "C16–Rh(s)": [2.04], "C18–Rh(s)": [1.99], "O20–Rh(s)": [2.02, 2.06]}, "own_bonds_Å": {"C2–C6": 1.51, "Rh1–O7": 2.09, "C6–O7": 1.31, "C6–C8": 1.49, "C8–C10": 1.46, "C10–C11": 1.5, "Rh1–O15": 2.2, "C10–O15": 1.27, "Rh1–C16": 2.16, "C16–O17": 1.19, "Rh1–C18": 1.98, "C18–O19": 1.19}, "bader_charge_e": -1.08, "bader_charges_e": {"Rh1": 0.58, "C2": 0.03, "C6": 0.64, "O7": -1.01, "C8": -0.19, "C10": 0.81, "C11": 0.01, "O15": -1.08, "C16": 0.98, "O17": -1.08, "C18": 0.8, "O19": -1.08, "O20": -0.73}, "work_function_eV": {"clean": 5.14, "with_it": 5.1}, "d_band_centre_of_the_bonded_atoms_when_clean_eV": -1.74, "largest_move_of_a_slab_atom_Å": 0.14, "wavenumbers_cm-1": "423i 55 59 79 89 94 99 114 124 136 149 164 178 187 193 199 224 229 249 265 279 340 356 366 383 409 427 452 467 537 559 572 630 758 876 888 966 977 980 992 1108 1167 1252 1331 1341 1341 1390 1408 1409 1422 1455 1726 1739 2861 2912 2928 2971 3002 3030 3034"}}, "notes": ["Whatever has over nine atoms other than H is in a wider cell than the rest. Each energy is taken against its own cell's clean slab."], "run_times": ["a search for a fragment's poses with the learned potential PET-MAD (139 atoms): 3,002 s on 16 vCPUs (Intel Xeon).", "a search for a step's saddles with the learned potential PET-MAD (140 atoms): 6,121 s on 16 vCPUs (AMD EPYC).", "rev-vdW-DF2 search for a saddle and its ends in our DFT code, with the learned potential PET-MAD choosing the steps (140 atoms): 16,744 s on 16 vCPUs (Intel Xeon).", "rev-vdW-DF2 relaxation of a slab in our DFT code (120 atoms): 124 s on 16 vCPUs (AMD EPYC).", "rev-vdW-DF2 single point on a slab in our DFT code, with a search for lower electronic states, 3 runs (120 to 140 atoms): 92 to 717 s each on 16 vCPUs (AMD EPYC).", "r²SCAN+rVV10 single point on a slab in our DFT code, with a search for lower electronic states, 2 runs (120 to 140 atoms): 231 to 892 s each on 16 vCPUs (AMD EPYC, Intel Xeon).", "optB88-vdW single point on a slab in our DFT code, with a search for lower electronic states, 2 runs (120 to 140 atoms): 100 to 150 s each on 16 vCPUs (AMD EPYC).", "RPBE single point on a slab in our DFT code, with a search for lower electronic states, 2 runs (120 to 140 atoms): 76 to 92 s each on 16 vCPUs (AMD EPYC).", "searches for saddles and their ends with a learned potential, and not DFT (140 atoms): 26 s on one shared H100.", "rev-vdW-DF2 force constants of an adsorbate by finite differences in our DFT code, 4 runs (140 atoms): 2,134 to 3,589 s each on 16 vCPUs (AMD EPYC, Intel Xeon)."]}